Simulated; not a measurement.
{"formula": "Cu3SbSe3", "space_group": "Pnma", "property": "relaxed structure and ground state", "method": {"name": "BEEF-vdW", "program": "VASP 6.6.1", "in_general": "The crystal is relaxed with density functional theory in VASP, a plane-wave PAW code, using BEEF-vdW, a nonlocal van der Waals functional that was trained on molecules, solids and surfaces, with spin. DFT starts from a learned potential's guess (PET-MAD or PET-OMat) where that lies near the starting structure, and from the starting structure too where the guess goes far. A few collinear magnetic orders are tried wherever a moment survives, and the relaxation keeps the starting symmetry unless such an order lowers it. All this is at 0 K, for perfectly ordered crystals, without zero-point energy, spin–orbit coupling or a Hubbard U. VASP gives the energies, forces and stresses, and our own optimiser moves the atoms and the cell, with the stress corrected for the finite cutoff."}, "values": {"volume_Å3_per_atom": 22.16, "density_g_per_cm3": 5.88, "formation_energy_eV_per_atom": -0.136, "band_gap_eV": 0.72, "least_direct_gap_eV": 0.79, "magnetic_order": "none"}, "structure": {"cell": {"a": 8.096, "b": 10.633, "c": 7.207}, "sites": [["Cu", "4c", 0.1667, 0.25, 0.0696], ["Cu", "8d", 0.0993, 0.044, 0.274], ["Sb", "4c", 0.2393, 0.25, 0.5958], ["Se", "4c", -0.0105, 0.25, 0.3592], ["Se", "8d", 0.1522, 0.0699, 0.8372]], "relaxed_in": "BEEF-vdW", "starting_structure": "a measured one from the Crystallography Open Database", "before_relaxation": {"space_group": "Pnma", "cell": {"a": 7.986, "b": 10.614, "c": 6.837}, "sites": [["Cu", "4c", 0.1912, 0.25, 0.0691], ["Cu", "8d", 0.0913, 0.0427, 0.2554], ["Sb", "4c", 0.2511, 0.25, 0.6115], ["Se", "4c", 0.006, 0.25, 0.3643], ["Se", "8d", 0.1611, 0.0658, 0.8447]]}}, "measured": ["Measured at an unlisted temperature: a = 7.986 Å, b = 10.614 Å and c = 6.837 Å (Pfitzner, Zeitschrift für anorganische und allgemeine Chemie 621, 685, 1995; COD 1536567). The relaxed volume is 7.0% larger. In the measured cell, the relaxed fractional coordinates put every atom within 0.20 Å of its measured place. One Sb atom's nearest Cu in the measured crystal lies at 3.16 Å, and in the relaxed one those two lie 3.46 Å apart. Either the calculation or the measurement may be at fault, since published coordinates are often much less sure than the cell."], "notes_on_the_results": {"notes": ["Relaxed Cu₃SbSe₃: space group Pnma, 28 atoms in the primitive cell, 22.16 Å³ per atom, 5.88 g/cm³", "Neighbours: Cu1 has 4 Se (1 at 2.53, 2 at 2.55 and 1 at 2.66 Å) and 2 Cu at 2.70 Å [CuSe₄ tetrahedron, angles 97 to 121°]. Cu2 has 4 Se (3 at 2.39 to 2.50 and 1 at 3.19 Å), 1 Cu at 2.70 Å and 1 Sb at 3.39 Å [CuSe₄, with angles of 80 to 135°]. Sb has 3 Se (1 at 2.65 and 2 at 2.68 Å) and 3 Cu (2 at 3.39 and 1 at 3.47 Å). Se1 has 4 Cu (2 at 2.44, 1 at 2.53 and 1 at 2.66 Å) and 1 Sb at 2.65 Å. Se2 has 4 Cu (3 at 2.39 to 2.55 and 1 at 3.19 Å) and 1 Sb at 2.68 Å.", "DFT ends in this structure both from the starting structure and from a learned potential's guess.", "Formation energy: −0.136 eV per atom, from fcc Cu (space group Fm-3m), rhombohedral Sb (space group R-3m) and trigonal Se (space group P3_121).", "Magnetism: no moments survive from a start with parallel spins.", "Band gap (BEEF-vdW): 0.72 eV, indirect, from Γ to a point near k = (0, 0.25, 0.27). At their nearest, the two edges' k-points lie 0.28 Å⁻¹ apart. The least direct gap is 0.79 eV, at Γ. Here k is in the reciprocal axes of the conventional cell."]}, "run_times": {"this_calculation": ["The learned potential PET-MAD, first guess at the structure, which DFT may not use (28 atoms): 16 s on 4 vCPUs (AMD EPYC).", "VASP, BEEF-vdW single point, 5 runs (28 atoms): from 1.9 min (8 k-points, spin-polarised, light settings) to 16 min (64 k-points) on 32 vCPUs, summing to 26 min.", "The learned potential PET-OMat, finite-difference Hessian to precondition DFT's relaxation, 2 runs (28 atoms): 12 to 14 s each on 4 vCPUs (Intel Xeon).", "VASP, BEEF-vdW relaxation, 2 runs (28 atoms): 15 min (12 k-points, 9 steps) and 62 min (24 k-points, 18 steps) on 32 vCPUs.", "VASP, BEEF-vdW single point with band energies (28 atoms, 36 k-points, bands at 145 k-points): 30 min on 32 vCPUs (AMD EPYC).", "Together these used 71 vCPU-hours."]}}